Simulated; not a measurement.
{"formula": "Ag3PtF7", "space_group": "Cm", "property": "orbital make-up of the electronic states", "method": {"name": "r²SCAN, with Löwdin's projections of the states", "program": "our DFT code", "known_error": "In our tests on 61 crystals, our DFT code and VASP agreed within 0.05 eV on a centre and 1 point on a share nine times in ten, but another choice of orbitals often changes a share by 10 to 60% of itself, and typically moves a centre by 0.1 eV, or by 0.3 for an early metal's d and 0.7 for a metal's p."}, "notes": ["Our DFT code projects the states on free atoms' orbitals, made orthogonal by Löwdin's method, and our own script averages over energy, so counts and shares are approximate.", "A shell's centre is the mean energy of the middle 80% of its filled states, over all its element's atoms, and its marks are the means around their 10% and 90% points. Its count includes its share of the bonds, so a formally empty shell has one too.", "What a shell has below the lowest energy that is counted, as in the 2s bands of N, O and F, is left out, so its count can be short.", "Energies are from the valence-band top, and states are counted down to −12 eV. A shell may have gaps between its marks, so its centre is a mean and needn't be a level. Weight in a distant band can pull a mark far out, and the centre too.", "The shares of the highest filled and the lowest empty state are means over any states that are degenerate with them. Those within 0.3 eV can differ, since a flatter band nearby can outweigh that state.", "These states are calculated without spin–orbit coupling, which would split Pt 5d.", "The remaining notes are on the crystal's structure and ground state.", "r²SCAN puts Cu's and Ag's filled d levels too high, so such a compound's gap is typically 1 to 2 eV too narrow, and can close."], "caution": "Some of these results are doubtful; see the notes after them.", "values": {"filled_shells": {"Ag 4d": {"electrons_per_atom": 9.9, "centre_eV": -1.36, "lower_mark_eV": -3.0, "upper_mark_eV": -0.5}, "Pt 5d": {"electrons_per_atom": 7.4, "centre_eV": -4.15, "lower_mark_eV": -7.4, "upper_mark_eV": -1.1}, "F 2p": {"electrons_per_atom": 5.6, "centre_eV": -4.46, "lower_mark_eV": -6.8, "upper_mark_eV": -1.7}}, "shares_within_0.3_eV_of_the_valence_band_top_percent": {"Ag 4d": 67, "F 2p": 27, "Pt 5d": 3, "the rest": 3}, "shares_within_0.3_eV_of_the_conduction_band_bottom_percent": {"Ag 4d": 7, "F 2p": 6, "Pt 5d": 3, "the rest": 84}, "shares_of_the_highest_filled_state_percent": {"Ag 4d": 69, "F 2p": 28, "Pt 5d": 1, "the rest": 2}, "shares_of_the_lowest_empty_state_percent": {"Ag 4d": 8, "F 2p": 2, "the rest": 89}}, "structure": {"cell": {"a": 8.013, "b": 7.73, "c": 5.826, "beta": 118.15}, "sites": [["Ag", "2a", 0, 0, 0], ["Ag", "4b", 0.0078, 0.2309, 0.4014], ["Pt", "2a", 0.5022, 0, 0.9139], ["F", "2a", -0.0004, 0, 0.6179], ["F", "2a", 0.3703, 0, 0.1242], ["F", "2a", 0.6438, 0, 0.7187], ["F", "4b", 0.1605, 0.3144, 0.1427], ["F", "4b", 0.347, 0.1829, 0.6854]], "relaxed_in": "r²SCAN", "starting_structure": "a calculated one from the Alexandria database"}, "ground_state": {"method": "r²SCAN", "program": "our DFT code", "energy_above_hull_meV_per_atom": 22, "magnetic_order": "none"}, "notes_on_the_results": {"notes": ["The rest of the states lies in shells that aren't named, such as most elements' outer s, or in no orbital, as between the atoms. At the conduction-band bottom it is so large that the named shells are a poor description. Most metals' empty p shells aren't projected on, so their neighbours' counts and shares take in part of that weight.", "The remaining notes are on the crystal's structure and ground state.", "The crystal's relaxation moved far from the starting structure."]}, "run_times": {"this_property": ["Our DFT code, r²SCAN single point with density of states (11 atoms, 5×5×5 k-mesh, 11×11×11 k-mesh for the density of states): 36 s on 16 vCPUs (AMD EPYC)."]}}